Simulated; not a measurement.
{"formula": "InSbTe3", "space_group": "P2_1/m", "property": "orbital make-up of the electronic states", "method": {"name": "r²SCAN+rVV10, with Löwdin's projections of the states", "program": "our DFT code", "known_error": "In our tests on 61 crystals, our DFT code and VASP agreed within 0.05 eV on a centre and 1 point on a share nine times in ten, but another choice of orbitals often changes a share by 10 to 60% of itself, and typically moves a centre by 0.1 eV, or by 0.3 for an early metal's d and 0.7 for a metal's p."}, "notes": ["Our DFT code projects the states on free atoms' orbitals, made orthogonal by Löwdin's method, and our own script averages over energy, so counts and shares are approximate.", "A shell's centre is the mean energy of the middle 80% of its filled states, over all its element's atoms, and its marks are the means around their 10% and 90% points. Its count includes its share of the bonds, so a formally empty shell has one too.", "Energies are from the Fermi level, and states are counted down to −17 eV. A shell may have gaps between its marks, so its centre is a mean and needn't be a level. Weight in a distant band can pull a mark far out, and the centre too.", "Densities of states are of both spins, and are converged to about 5%, except beside narrow peaks and in dips. Those at the Fermi level are averaged over about 0.1 eV, so beside a steep edge they take in its tail.", "The rest of the states lies in shells that aren't named, such as most elements' outer s, or in no orbital, as between the atoms.", "These states are calculated without spin–orbit coupling, which would split In 5p, Sb 5p and Te 5p."], "caution": "The crystal's structure or ground state is in some doubt; see the notes after the results.", "structure": {"cell": {"a": 7.307, "b": 4.265, "c": 10.374, "beta": 89.34}, "sites": [["In", "2e", 0.0833, 0.25, 0.1871], ["Sb", "2e", 0.4122, 0.25, 0.8083], ["Te", "2e", 0.0808, 0.25, 0.6554], ["Te", "2e", 0.4186, 0.25, 0.3479], ["Te", "2e", 0.7631, 0.25, -0.0044]], "relaxed_in": "r²SCAN+rVV10", "starting_structure": "a calculated one from the Alexandria database"}, "values": {"filled_shells": {"In 5s": {"electrons_per_atom": 1.2, "centre_eV": -5.89, "lower_mark_eV": -10.7, "upper_mark_eV": -3.2}, "In 5p": {"electrons_per_atom": 1.8, "centre_eV": null, "lower_mark_eV": null, "upper_mark_eV": -1.6}, "Sb 5s": {"electrons_per_atom": 1.9, "centre_eV": -8.95, "lower_mark_eV": -12.5, "upper_mark_eV": -1.9}, "Sb 5p": {"electrons_per_atom": 2.7, "centre_eV": null, "lower_mark_eV": null, "upper_mark_eV": -1.9}, "Te 5s": {"electrons_per_atom": 1.8, "centre_eV": -11.06, "lower_mark_eV": -12.4, "upper_mark_eV": -6.7}, "Te 5p": {"electrons_per_atom": 4.3, "centre_eV": -2.55, "lower_mark_eV": -5.6, "upper_mark_eV": -0.8}}, "states_at_the_fermi_level_per_eV_per_atom": 0.085, "mean_states_per_eV_per_atom_in_ranges_from_the_fermi_level": {"−1.5 to 0 eV": 0.6, "−0.3 to 0 eV": 0.26, "0 to 0.3 eV": 0.057, "0 to 1.5 eV": 0.26}, "shares_at_the_fermi_level_percent": {"Te 5p": 73, "Sb 5s": 13, "Sb 5p": 6, "In 5s": 4, "In 5p": 2, "Te 5s": 1, "the rest": 2}, "states_at_the_fermi_level_per_eV_per_atom_of_its_element": {"In 5s": 0.016, "In 5p": 0.008, "Sb 5s": 0.055, "Sb 5p": 0.024, "Te 5s": 0.001, "Te 5p": 0.1}}, "ground_state": {"method": "r²SCAN+rVV10", "program": "our DFT code", "energy_above_hull_meV_per_atom": 13, "magnetic_order": "none"}, "notes_on_the_results": {"notes": ["Part of In 5p lies far down, among the s bands, which pull its lower mark down to −11.8 eV, and can pull its centre too, which comes out at −5.03 eV, so neither is given as a value.", "Part of Sb 5p lies far down, among the s bands, which pull its lower mark down to −9.3 eV, and can pull its centre too, which comes out at −3.94 eV, so neither is given as a value.", "Within 1.5 eV of the Fermi level the density of states, per eV and atom and averaged over about 0.1 eV, is highest (0.94) at −0.90 eV. Within 1.5 eV of the Fermi level it is lowest (0.044) at +0.10 eV.", "The remaining notes are on the crystal's structure and ground state.", "The crystal's relaxation moved far from the starting structure.", "The ground state's bands, in r²SCAN+rVV10, touch or overlap only slightly, and that functional can close a real gap."]}, "run_times": {"this_property": ["Our DFT code, r²SCAN+rVV10 single point with density of states (10 atoms, 160 k-points, 1,008-point k-mesh for the density of states): 43 s on 16 vCPUs (AMD EPYC)."]}}